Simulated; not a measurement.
{"formula": "Ca6AgSi2", "space_group": "Immm", "property": "Bader charges", "method": {"name": "r²SCAN, with Bader's analysis of the density", "program": "our DFT code", "known_error": "In our tests on over 100 crystals, our DFT code's and VASP's mean charges of an element differed by 0.01 e in the median, and by about 0.3 e at most, in perchlorates, where our DFT code's match a calculation with all the electrons."}, "notes": ["Sites are numbered by element in the order of the structure's list, and are given only where an element's atoms differ by 0.05 e or more.", "A Bader charge is not an oxidation state: in a salt it's usually smaller, and in an alloy it also counts how the atoms share the space.", "Our own script averages the atoms' charges, and gives any maximum of the density on a bond between two like atoms of a non-metal or metalloid to those atoms.", "The remaining notes are on the crystal's structure and ground state.", "r²SCAN can give a metal moments that are too large, or that the real one lacks, and can choose the wrong order."], "caution": "Some of these results are doubtful; see the notes after them.", "values": {"mean_charges_e": null}, "structure": {"cell": {"a": 9.804, "b": 10.022, "c": 10.757}, "sites": [["Ca", "8l", 0, 0.3078, 0.3246], ["Ca", "8m", 0.1999, 0, 0.2429], ["Ca", "8n", 0.1813, 0.2772, 0], ["Ag", "2a", 0, 0, 0], ["Ag", "2c", 0.5, 0.5, 0], ["Si", "4e", 0.3648, 0, 0], ["Si", "4j", 0.5, 0, 0.3881]], "relaxed_in": "r²SCAN", "starting_structure": "a calculated one from the Alexandria database"}, "ground_state": {"method": "r²SCAN", "program": "our DFT code", "energy_above_hull_meV_per_atom": 91, "magnetic_order": "ferromagnetic", "kind_of_order_is_decided_in_this_method": false}, "notes_on_the_results": {"notes": ["A run for this analysis departs from the ground state's: a moment differs by 0.43 μB. So one of the two isn't converged, or they are in different states. For that reason its figures, which follow, don't count as the crystal's values.", "Bader charges, in e, as each element's mean: Ca +1.05, Ag −2.19 and Si −2.05.", "Where an element's atoms differ, their charges by site are: Ca1 +1.21, Ca2 +0.69, Ca3 +1.25, Ag1 −2.00 and Ag2 −2.38.", "The atoms' regions have mean volumes, in Å³, of: Ca 21.2, Ag 55.8 and Si 40.6.", "The remaining notes are on the crystal's structure and ground state.", "The magnetic order is undecided, since no order with opposed spins was tried."]}, "run_times": {"this_property": ["Our DFT code, r²SCAN single point with Bader charges, 2 runs (18 atoms, 192 k-points, spin-polarised): 86 s each on 16 vCPUs (AMD EPYC)."]}}